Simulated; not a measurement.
{"formula": "Rb2U2ZrS6", "space_group": "C2/m", "property": "plasma frequency and Fermi velocity", "method": {"name": "r²SCAN+rVV10", "program": "The DFT code and BoltzTraP2 26.3.1", "known_error": "In our tests on 28 metals, its plasma frequencies missed the measured ones by 13% in the median and were mostly too high, most of all in the magnets Fe and FeSn, at 1.7 and 2.6 times the measured."}, "notes": ["BoltzTraP2 interpolated the bands from 7655 irreducible k-points. The sums over the Fermi surface are at 300 K, without spin–orbit coupling. The plasma frequency is Drude's, unscreened. All electrons are taken to have one mean free path λ, which isn't calculated. Correlations that make electrons heavier are left out.", "In reality an actinide's 5f bands are much changed by spin–orbit coupling and by correlation, which are left out, so these figures are only a rough guide wherever those bands reach the Fermi level.", "These are the figures of the magnetic order that is given, and can change much with that order.", "The remaining notes are on the crystal's structure and ground state.", "A partly filled 5f shell has several states in r²SCAN, and a calculation can end in one that is up to 0.1 eV per atom above the lowest, with another gap and another ranking of the magnetic orders.", "The ground state's moments on uranium are the spins alone, without the orbital moments that spin–orbit coupling brings. The real moments on uranium, and their order, may be quite different, or they may vanish.", "r²SCAN puts the filled 5f levels of uranium too high and the empty ones too low, which can close a gap, and then makes its magnetic order unreliable.", "r²SCAN+rVV10 can give a metal moments that are too large, or that the real one lacks, and can choose the wrong order."], "caution": "Some of these results are doubtful; see the notes after them.", "values": {"plasma_frequency_eV": 0.62, "rms_fermi_velocity_1e5_m_per_s": 2.07, "resistivity_times_mean_free_path_1e-16_ohm_m2": 312, "lowest_plasma_frequency_eV": 0.17, "highest_plasma_frequency_eV": 0.78, "resistivity_times_mean_free_path_along_best_axis_1e-16_ohm_m2": 199, "resistivity_times_mean_free_path_along_worst_axis_1e-16_ohm_m2": null, "spin_polarisation_of_current_percent": 100}, "structure": {"cell": {"a": 6.882, "b": 11.803, "c": 8.128, "beta": 106.51}, "sites": [["Rb", "4g", 0, 0.1696, 0], ["U", "4h", 0, 0.334, 0.5], ["Zr", "2c", 0, 0, 0.5], ["S", "4i", 0.2487, 0, 0.3094], ["S", "8j", 0.2226, 0.1578, 0.6907]], "relaxed_in": "r²SCAN+rVV10", "starting_structure": "a calculated one from the Alexandria database"}, "ground_state": {"method": "r²SCAN+rVV10", "program": "dft", "energy_above_hull_meV_per_atom": 23, "magnetic_order": "ferromagnetic", "kind_of_order_is_decided_in_this_method": false}, "notes_on_the_results": {"notes": ["The plasma frequency is 0.78 eV along b, 0.70 along a and 0.17 normal to the ab plane, with a root mean square of 0.62.", "The resistivity times λ is 199 × 10⁻¹⁶ Ω m² along b, 231 along a and 3500 normal to the ab plane, with a harmonic mean of 312. A product of over 999 isn't given as a value, since it is only rough, and the k-mesh's noise can make it far too low.", "The mean plasma frequency is 0.62 eV for the majority spin and 0.00 eV for the minority spin, which add in squares. In these sums the two spins have 0.10 and 0.00 states per eV and atom. With one relaxation time, the current's spin polarisation is 100%, in favour of the majority spin.", "A plasma frequency under 0.2 eV may be mostly the k-mesh's noise.", "In this method it has few carriers, whose number rests on a slight overlap of the bands, so these figures are only rough.", "The remaining notes are on the crystal's structure and ground state.", "The magnetic order is undecided, since an order that lay near or below parallel spins in rougher runs has no final run on this structure.", "The ground state's bands, in r²SCAN+rVV10, touch or overlap only slightly, and that functional can close a real gap."]}, "run_times": {"this_property": ["r²SCAN+rVV10 single point with band energies, 22 runs (11 atoms, 294 k-points, spin-polarised): from 52 s (bands at 677 k-points) to 5.9 min (bands at 765 k-points) on 16 vCPUs, summing to 50 min.", "BoltzTraP2, band interpolation and Boltzmann transport, 4 runs (11 atoms): from 4 s (8 bands, 123 irreducible k-points) to 41 s (9 bands, 2,708 irreducible k-points) on 4 vCPUs (AMD EPYC), summing to 58 s.", "BoltzTraP2, band interpolation and Boltzmann transport (11 atoms, 9 bands, 7,655 irreducible k-points): 2.0 min on 32 vCPUs (Intel Xeon).", "Together these used 14 vCPU-hours."]}}